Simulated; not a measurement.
{"formula": "Li2CdSiO4", "space_group": "Pmn2_1", "property": "Bader charges", "method": {"name": "r²SCAN, with Bader's analysis of the density", "program": "our DFT code", "known_error": "In our tests on over 100 crystals, our DFT code's and VASP's mean charges of an element differed by 0.01 e in the median, and by about 0.3 e at most, in perchlorates, where our DFT code's match a calculation with all the electrons."}, "notes": ["A Bader charge is not an oxidation state: in a salt it's usually smaller, and in an alloy it also counts how the atoms share the space.", "Our own script averages the atoms' charges, and gives any maximum of the density on a bond between two like atoms of a non-metal or metalloid to those atoms.", "The remaining notes are on the crystal's structure and ground state.", "The gap in r²SCAN is typically 20 to 30% too narrow, by our tests."], "structure": {"cell": {"a": 6.505, "b": 5.323, "c": 5.043}, "sites": [["Li", "4b", 0.2495, 0.1703, 0], ["Cd", "2a", 0, 0.3226, 0.4962], ["Si", "2a", 0, 0.6871, 0.0071], ["O", "2a", 0, 0.3854, 0.9329], ["O", "2a", 0, 0.7112, 0.3305], ["O", "4b", 0.2024, 0.8272, 0.8831]], "relaxed_in": "r²SCAN", "starting_structure": "a calculated one from the Materials Cloud three-dimensional crystals database, as copied in the data set Massive Atomic Diversity"}, "values": {"mean_charges_e": {"Li": 0.9, "Cd": 1.28, "Si": 3.3, "O": -1.59}, "mean_basin_volumes_Å3": {"Li": 3.0, "Cd": 16.1, "Si": 2.8, "O": 15.6}}, "ground_state": {"method": "r²SCAN", "program": "our DFT code", "energy_above_hull_meV_per_atom": 0, "magnetic_order": "none"}, "run_times": {"this_property": ["Our DFT code, r²SCAN single point with Bader charges (16 atoms, 200 k-points): 21 s on 4 vCPUs (AMD EPYC)."]}}